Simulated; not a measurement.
{"formula": "C16H20NiO10", "space_group": "P-1", "property": "lattice thermal conductivity", "of": {"temperature_K": 300}, "method": {"name": "harmonic phonons by finite displacements in r²SCAN+rVV10", "program": "Our DFT code for the forces and phonopy 4.13 for the interpolation, with our own scripts for the force constants and sums", "known_error": "In our tests of r²SCAN, 11 of 136 crystals with a measured structure had an imaginary mode, and in 7 crystals whose lowest mode was at 20i to 73i cm⁻¹, VASP's lay within 9 cm⁻¹ of it."}, "notes": ["Wavevectors q are in the reciprocal axes of the conventional cell.", "The remaining notes are on the crystal's structure and ground state.", "Without a U, the gap in r²SCAN+rVV10 of a compound with moments on an open d shell can be several times too narrow.", "r²SCAN+rVV10 can choose the wrong magnetic order, or give one to a crystal that really has none."], "caution": "The crystal's structure or ground state is in some doubt; see the notes after the results.", "structure": {"cell": {"a": 4.836, "b": 5.519, "c": 14.979, "alpha": 86.72, "beta": 82.6, "gamma": 85.11}, "sites": [["Ni", "1a", 0, 0, 0], ["H", "2i", 0.0593, 0.6736, 0.4024], ["H", "2i", 0.087, 0.3101, 0.302], ["H", "2i", 0.258, 0.6335, 0.944], ["H", "2i", 0.227, 0.2747, 0.7204], ["H", "2i", 0.2275, 0.3009, 0.8791], ["H", "2i", 0.2821, 0.63, 0.5026], ["H", "2i", 0.346, 0.4603, 0.2283], ["H", "2i", 0.4373, 0.7216, 1.0176], ["H", "2i", 0.4438, 0.0657, 0.876], ["H", "2i", 0.437, 0.4217, 0.3749], ["C", "2i", 0.0768, 0.161, 0.6019], ["C", "2i", 0.0856, 0.9839, 0.5377], ["C", "2i", 0.0755, 0.2662, 0.1619], ["C", "2i", 0.239, 0.1342, 0.6719], ["C", "2i", 0.2356, 0.2933, 0.2407], ["C", "2i", 0.2663, 0.7756, 0.5489], ["C", "2i", 0.4191, 0.9252, 0.6807], ["C", "2i", 0.4306, 0.7448, 0.6188], ["O", "2i", 0.1423, 0.5943, 0.8421], ["O", "2i", 0.1732, 0.1072, 0.1068], ["O", "2i", 0.2506, 0.6862, 0.0062], ["O", "2i", 0.3089, 0.1659, 0.9154], ["O", "2i", 0.4282, 0.0868, 0.2489]], "relaxed_in": "r²SCAN+rVV10", "starting_structure": "a measured one from the Crystallography Open Database"}, "values": {"conductivity_W_per_m_K": null}, "ground_state": {"method": "r²SCAN+rVV10", "program": "our DFT code", "energy_above_hull_meV_per_atom": 151, "magnetic_order": "ferromagnetic", "kind_of_order_is_decided_in_this_method": false}, "notes_on_the_results": {"notes": ["No conductivity was calculated, since the Boltzmann equation needs every phonon to be real.", "There are imaginary modes at 4 of the 8 wavevectors that were calculated. The lowest calculated mode is 42i cm⁻¹ at q = (1/2, 1/2, 1/2). It has 75% of its kinetic energy on C and 22% on H. H moves furthest. So the crystal would distort at 0 K, unless zero-point motion prevents it. Heat can make such a structure stable, which harmonic phonons can't show.", "The remaining notes are on the crystal's structure and ground state.", "Its volume ends 6% smaller than in the measured structure from which it began. The calculation leaves out thermal and zero-point expansion.", "The magnetic order is undecided, since the lowest states are too close to rank with confidence."]}, "run_times": {"this_property": ["Our DFT code, r²SCAN+rVV10 single point, 649 runs (spin-polarised): from 20 s (47 atoms, 64 k-points) to 3.8 min (94 atoms, 32 k-points) on 16 vCPUs, summing to 15 h.", "Our DFT code, PBEsol+U single point (47 atoms, 24 k-points, spin-polarised): 11 s on 16 vCPUs (Intel Xeon).", "Our DFT code, PBEsol+U relaxation, 3 runs (47 atoms, spin-polarised): from 19 s (24 k-points, 2 steps) to 55 s (24 k-points, 17 steps) on 16 vCPUs (Intel Xeon), summing to 1.8 min.", "Our DFT code, PBEsol+U single point with band energies, 2 runs (47 atoms, 96 k-points, spin-polarised): 57 s (bands at 101 k-points) and 67 s (bands at 53 k-points) on 16 vCPUs (Intel Xeon).", "Our DFT code, PBEsol+U DFPT permittivity and Born charges with their ground state (47 atoms, 40 k-points, further k-points of its own for the field's response, spin-polarised): 2.5 min on 16 vCPUs (Intel Xeon).", "phonopy, phonon spectrum and thermal properties from given force constants (47 atoms): 81 s on 4 vCPUs (Intel Xeon).", "phonopy, phonon density of states from given force constants (47 atoms): 18 s on 4 vCPUs (Intel Xeon).", "Together these used 237 vCPU-hours."]}}